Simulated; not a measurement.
{"formula": "Ba2ZnMoO6", "space_group": "Fm-3m", "property": "point defect", "of": {"defect": "Mo vacancy"}, "method": {"name": "DD-RSH-CAM supercell at one k-point, with the atoms held where r²SCAN left them after a search in PBEsol, and corrected for its size", "program": "VASP 6.6.1, with our DFT code for the band gap and the permittivities, and pydefect 0.10.1 for the correction", "known_error": "This sort of defect wasn't checked systematically, but donors' levels deeper than 0.1 eV were 0.4 eV from measured ones on average, and anion vacancies' 0.2 eV."}, "notes": ["The remaining notes are on the crystal's structure and ground state.", "The gap in r²SCAN is typically 20 to 30% too narrow, by our tests."], "caution": "Some of these results are doubtful; see the notes after them.", "values": {"stable_charges": null, "transition_levels": null}, "structure": {"cell": {"a": 8.111}, "sites": [["Ba", "8c", 0.25, 0.25, 0.25], ["Zn", "4a", 0, 0, 0], ["Mo", "4b", 0.5, 0.5, 0.5], ["O", "24e", 0.2626, 0, 0]], "relaxed_in": "r²SCAN", "starting_structure": "a calculated one from the Materials Cloud three-dimensional crystals database, as copied in the data set Massive Atomic Diversity"}, "ground_state": {"method": "r²SCAN", "program": "our DFT code", "energy_above_hull_meV_per_atom": 0, "magnetic_order": "none"}, "notes_on_the_results": {"notes": ["Charges from +4 to −6 were calculated, in a supercell of 60 atoms whose images lie 9.9 Å apart. There, at one mean-value k-point, away from Γ, VASP relaxed 82 defect structures with PBEsol, and then, with r²SCAN, the best at each charge that the defect held. A relaxation stops, often at its first step in the second functional, once it is predicted to gain under 4 meV more in the first or 8 meV in the second, and that gain is counted. One that runs out of steps may have up to 50 meV left. The size correction (after Kumagai and Oba) uses a static permittivity of 39.", "VASP then ran DD-RSH-CAM on eleven of the defect's structures and on the perfect cell, with the atoms held. Those are the states that were stable in r²SCAN or might become so, and the hybrid hasn't tested any other charge. The valence-band top is the perfect cell's highest level, moved by r²SCAN's step from its k-point to the true top, and the gap of 4.5 eV is DD-RSH-CAM's by our DFT code. DD-RSH-CAM's share of exact exchange falls from 100% at short range to 20% at long range, which is the inverse of the crystal's electronic permittivity, and is half way between at 0.3 Å. Where a band edge is made of d levels whose shell isn't full, DD-RSH-CAM's gap can be far too wide: by 1 to 3 eV in the monoxides from MnO to NiO (Liu et al., 2020, J. Phys.: Condens. Matter 32, 015502). In our tests it is 0.7 eV too wide in TiO₂, whose shell is empty, and in LiCoO₂, whose cobalt has no moment, it is 6.5 eV where HSE06 gives 4.2.", "Its levels in DD-RSH-CAM aren't settled, since not every run finished soundly.", "Counting from the valence-band top, the study from r²SCAN's energies, in HSE06's gap of 3.6 eV, has (+4/+3) at 0.89 eV; (+3/+1) at 1.82 eV; (+1/−1) at 1.86 eV; (−1/−2) at 2.04 eV; (−2/−6) at 2.32 eV. That puts (+4/+3) 2.73 eV, (+3/+1) 1.81 eV, (+1/−1) 1.77 eV, (−1/−2) 1.59 eV and (−2/−6) 1.30 eV below HSE06's conduction-band bottom. Not all of that study's levels are settled.", "These further numbers aren't settled. By DD-RSH-CAM's own states, at +4, +3, +2, +1, −1, −2, −3, −4, −5 and −6, (+4/+3) lies 0.86 eV above the valence-band top, (+3/+1) lies 2.09 eV below the conduction-band bottom, (+1/−2) lies 1.78 eV below the conduction-band bottom and (−2/−6) lies 1.41 eV below the conduction-band bottom."]}, "run_times": {"this_property": ["Our DFT code, r²SCAN DFPT permittivity and Born charges with their ground state (10 atoms, 5×5×5 k-mesh, further k-points of its own for the field's response): 23 s on 4 vCPUs (AMD EPYC).", "Our DFT code, RPA@r²SCAN dielectric matrix at one q-point with its ground state (10 atoms, 4 k-points, 1,197 empty bands, 150 eV screening cutoff): 13 s on 16 vCPUs (AMD EPYC).", "Our DFT code, DD-RSH-CAM single point (10 atoms, 4×4×4 k-mesh): 17 s on 16 vCPUs (AMD EPYC).", "Our DFT code, DD-RSH-CAM's screened stand-in single point with band energies (10 atoms, 4×4×4 k-mesh, bands at 2 k-points): 28 s on 16 vCPUs (AMD EPYC).", "Our DFT code, r²SCAN single point (10 atoms, 4×4×4 k-mesh): 4 s on 4 vCPUs (Intel Xeon 6975P-C).", "Our DFT code, HSE06 single point with band energies (10 atoms, 4×4×4 k-mesh, bands at 2 k-points): 24 s on 16 vCPUs (AMD EPYC).", "Our DFT code, r²SCAN single point with band energies (10 atoms, 5×5×5 k-mesh, bands at 4 k-points): 4 s on 4 vCPUs (AMD EPYC).", "Our DFT code, r²SCAN DFPT Γ-point phonons, permittivity and Born charges with their ground state (10 atoms, 5×5×5 k-mesh, further k-points of its own for the field's response): 19 s on 16 vCPUs (AMD EPYC).", "pydefect, finite-size charge corrections, 96 runs: 1 to 3 s each on 4 vCPUs, summing to 3.4 min.", "Its runs, timed or not, include those on the perfect crystal, and the semilocal search for the defect's structures."]}}